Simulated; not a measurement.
{"formula": "Sr4Fe4O11", "space_group": "Cmmm", "property": "band gap and magnetic moments under pressure", "method": {"name": "r²SCAN+U (U = 2.5 eV on Fe), from cells of slightly less and more volume with the shape and atoms relaxed, at 0 K", "program": "dft", "known_error": "In our tests of r²SCAN on nine mostly stiff crystals without moments, the gap's dE/d ln V was on average 1.0 eV from the measured one and its dE/dP 7 meV per GPa, though a soft crystal's error per GPa can be many times that, and those tests say nothing of a magnet's slopes."}, "notes": ["The remaining notes are on the crystal's structure and ground state.", "In our tests on oxides, the gap in r²SCAN with a U missed measured ones by 0.5 eV on average, and was about as often too wide as too narrow.", "r²SCAN+U can choose the wrong magnetic order, or give one to a crystal that really has none."], "caution": "Some of these results are doubtful; see the notes after them.", "structure": {"cell": {"a": 7.689, "b": 10.996, "c": 5.48}, "sites": [["Sr", "2a", 0, 0, 0], ["Sr", "2b", 0.5, 0, 0], ["Sr", "4j", 0, 0.2589, 0.5], ["Fe", "4e", 0.25, 0.25, 0], ["Fe", "4h", 0.2529, 0, 0.5], ["O", "2c", 0.5, 0, 0.5], ["O", "4i", 0, 0.271, 0], ["O", "16r", 0.2237, 0.1195, 0.2628]], "relaxed_in": "r²SCAN+U (U = 2.5 eV on Fe)", "starting_structure": "a measured one from the Crystallography Open Database"}, "values": {"gap_slope_with_pressure_meV_per_GPa": 7.1, "gap_slope_with_log_volume_eV": -1.06, "least_direct_gap_slope_with_log_volume_eV": 0.16, "log_moment_slope_with_log_volume": 0.13, "hydrostatic_bulk_modulus_GPa": 149}, "ground_state": {"method": "r²SCAN+U", "program": "dft", "energy_above_hull_meV_per_atom": 0, "band_gap_eV": 0.82, "magnetic_order": "antiferromagnetic"}, "notes_on_the_results": {"notes": ["With 2% less and more volume (steps of 0.02 in ln V), and the shape and atoms relaxed, in the same magnetic order, the pressure changes by +3.10 and −2.84 GPa, which is a bulk modulus of 149 GPa. Each 1% of volume changes a by 0.42%, b by 0.28% and c by 0.31%.", "The r²SCAN+U gap changes by +19 meV when squeezed and by −23 meV when stretched, so dE/d ln V is −1.06 eV and dE/dP is 7.1 meV per GPa.", "The least direct gap changes by −6 meV when squeezed and by +1 meV when stretched, so its dE/d ln V is 0.16 eV and its dE/dP is −1.1 meV per GPa. The two sides differ, so that slope is rough.", "The integral of the spin density's size, which is 0.91 μB per atom, changes by −0.25% when squeezed and by +0.25% when stretched, so d ln m/d ln V is 0.13.", "A slope of under 1 eV in the volume is within the method's error, so even its sign is unsure."]}, "run_times": {"this_property": ["r²SCAN+U relaxation in a fixed cell, 6 runs (38 atoms, 96 k-points, spin-polarised): from 29 s (1 step) to 64 s (3 steps) on 16 vCPUs (AMD EPYC), summing to 4.8 min.", "r²SCAN+U single point with band energies, 3 runs (38 atoms, 96 k-points, bands at 52 k-points, spin-polarised): 43 to 58 s each on 16 vCPUs (AMD EPYC), summing to 2.5 min.", "Together these used 1.9 vCPU-hours."]}}